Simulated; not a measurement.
{"formula": "Ta4InC2As", "space_group": "P-6m2", "property": "Bader charges", "method": {"name": "r²SCAN, with Bader's analysis of the density", "program": "our DFT code", "known_error": "In our tests on over 100 crystals, our DFT code's and VASP's mean charges of an element differed by 0.01 e in the median, and by about 0.3 e at most, in perchlorates, where our DFT code's match a calculation with all the electrons."}, "notes": ["Sites are numbered by element in the order of the structure's list, and are given only where an element's atoms differ by 0.05 e or more.", "A Bader charge is not an oxidation state: in a salt it's usually smaller, and in an alloy it also counts how the atoms share the space.", "Our own script averages the atoms' charges, and gives any maximum of the density on a bond between two like atoms of a non-metal or metalloid to those atoms.", "Electrons between the atoms, as in an electride, count as an atom's unless the density has a maximum there.", "The values leave out spin–orbit coupling."], "values": {"mean_charges_e": {"Ta": 1.45, "In": -0.55, "C": -2.03, "As": -1.2}, "charges_of_unlike_sites_e": {"Ta1": 1.59, "Ta2": 1.32}, "mean_basin_volumes_Å3": {"Ta": 13.5, "In": 23.0, "C": 11.6, "As": 19.2}}, "structure": {"cell": {"a": 3.249, "c": 13.042}, "sites": [["Ta", "2g", 0, 0, 0.3579], ["Ta", "2h", "1/3", "2/3", 0.1813], ["In", "1a", 0, 0, 0], ["C", "2i", "2/3", "1/3", 0.2672], ["As", "1d", "1/3", "2/3", 0.5]], "relaxed_in": "r²SCAN", "starting_structure": "a calculated one from the Open Quantum Materials Database"}, "ground_state": {"method": "r²SCAN", "program": "our DFT code", "energy_above_hull_meV_per_atom": 69, "magnetic_order": "none"}, "run_times": {"this_property": ["Our DFT code, r²SCAN single point with Bader charges (8 atoms, 900 k-points): 38 s on 4 vCPUs (Intel Xeon)."]}}